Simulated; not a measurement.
{"formula": "K4RuH6", "space_group": "R-3c", "property": "Mössbauer parameters", "of": {"nucleus": "99Ru"}, "method": {"name": "r²SCAN", "program": "dft", "known_error": "In our tests its isomer shifts missed 11 measured ones by 0.06 mm/s on average, of a range of 1.9."}, "notes": ["The parameters are for atoms at rest. Velocities are for the γ ray of 89.4 keV. The coupling is eQVzz, for the excited level's tabulated quadrupole moment Q of +231 mb (Stone, IAEA, INDC(NDS)-0833, 2021).", "The isomer shift is against Ru metal, from the density at the nucleus by a straight line that is fitted to the measured shifts of 11 sites. Four of those are complex ions, which we calculated in salts of our own choice. We haven't compared this nucleus's calculated couplings with measured ones.", "The remaining notes are on the crystal's structure and ground state.", "The gap in r²SCAN is typically 20 to 30% too narrow, by our tests."], "values": {"sites": {"Ru": {"isomer_shift_mm_per_s": -0.4, "quadrupole_coupling_mm_per_s": 0.01, "Vzz_1e21_V_per_m2": 0.083, "asymmetry": 0, "Vzz_axis": "along c"}}}, "structure": {"cell": {"a": 10.131, "c": 12.896}, "sites": [["K", "6a", 0, 0, 0.25], ["K", "18e", 0.3711, 0, 0.25], ["Ru", "6b", 0, 0, 0], ["H", "36f", 0.0191, 0.1514, 0.4216]], "relaxed_in": "r²SCAN", "starting_structure": "a calculated one from the Alexandria database"}, "ground_state": {"method": "r²SCAN", "program": "dft", "energy_above_hull_meV_per_atom": 17, "magnetic_order": "none"}, "notes_on_the_results": {"notes": ["By Löwdin's projections, Ru's d orbitals hold 7.72 electrons, and dxy + dx²−y² − (dxz + dyz)/2 − dz² is −0.02, with z along the axis of Vzz. These counts move charge from anions to cations, so they compare only between sites with like neighbours, and to about 0.03 electron. A positive imbalance makes Vzz more positive, but uneven p orbitals, which aren't counted, often outweigh it."]}, "run_times": {"this_property": ["r²SCAN single point with electric field gradients (22 atoms, 108 k-points): 16 s on 4 vCPUs (Intel Xeon).", "r²SCAN single point (22 atoms, 108 k-points): 18 s on 4 vCPUs (Intel Xeon).", "Together these used 2.3 vCPU-minutes."]}}